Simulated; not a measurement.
{"formula": "AlN", "space_group": "Fm-3m", "property": "point defect", "of": {"defect": "P on N's site"}, "method": {"name": "HSE06 supercell at one k-point, with the atoms held where r²SCAN left them after a search in PBEsol, and corrected for its size", "program": "VASP 6.6.1, with our DFT code for the band gap and the permittivities, and pydefect 0.10.1 for the correction", "known_error": "This sort of defect wasn't checked systematically, but donors' levels deeper than 0.1 eV were 0.3 eV from measured ones on average, and anion vacancies' 0.5 eV."}, "notes": ["Each charge's spin was chosen at a k-point that splits degenerate levels, and in PBEsol unless another came close there, so a higher one may be the true one. An electron that might trap itself beside it wasn't sought. Only the nearest neighbours are listed, so longer bonds may be left out.", "The remaining notes are on the crystal's structure and ground state.", "A real form can lie above another if it is made at high pressure or temperature. DFT can also misrank two forms, as r²SCAN puts rutile above anatase, and hcp Co above bcc.", "The gap in r²SCAN is typically 20 to 30% too narrow, by our tests."], "caution": "Some of these results are doubtful; see the notes after them.", "values": {"host_band_gap_eV": 6.06, "stable_charges": null, "transition_levels": [{"charges": "+3/+1", "above_valence_band_eV": null, "below_conduction_band_eV": null}, {"charges": "+1/0", "above_valence_band_eV": 0.62, "below_conduction_band_eV": 5.44}, {"charges": "0/-1", "above_valence_band_eV": 5.87, "below_conduction_band_eV": 0.19}]}, "structure": {"cell": {"a": 4.038}, "sites": [["Al", "4a", 0, 0, 0], ["N", "4b", 0.5, 0.5, 0.5]], "relaxed_in": "r²SCAN", "starting_structure": "a calculated one from the Materials Project"}, "ground_state": {"method": "r²SCAN", "program": "our DFT code", "energy_above_hull_meV_per_atom": 169, "magnetic_order": "none"}, "notes_on_the_results": {"notes": ["Charges from +4 to −4 were calculated, in a supercell of 78 atoms whose images lie 9.5 Å apart. There, at one mean-value k-point, away from Γ, VASP relaxed 33 defect structures with PBEsol, and then, with r²SCAN, the best at each charge that the defect held. A relaxation stops, often at its first step in the second functional, once it is predicted to gain under 4 meV more in the first or 8 meV in the second, and that gain is counted. One that runs out of steps may have up to 50 meV left. The size correction (after Kumagai and Oba) uses a static permittivity of 17.9.", "VASP then ran HSE06 on eight of the defect's structures and on the perfect cell, with the atoms held. Those are the states that were stable in r²SCAN or might become so, and the hybrid hasn't tested any other charge. The valence-band top is the perfect cell's highest level, moved by r²SCAN's step from its k-point to the true top, and the gap of 6.1 eV is HSE06's by our DFT code.", "At a charge of +2 it was run only without spin, between two states that have spin. So a lower state there may have been missed, and the level that skips it isn't settled.", "As the Fermi level rises through the gap, the defect's charge seems to go from +3 to +1, then 0, then −1. (+3/+1) isn't settled, and came out 0.19 eV above the valence-band top and 5.87 eV below the conduction-band bottom. It takes more than one electron at once, but there the charge +2 lies 0.03 eV higher, so near that a negative U isn't shown. (+1/0) lies 0.62 eV above the valence-band top and 5.44 eV below the conduction-band bottom. (0/−1) lies 5.87 eV above the valence-band top and 0.19 eV below the conduction-band bottom.", "Counting from the valence-band top, the study from r²SCAN's energies, in the same gap, has (+3/+2) at 0.49 eV; (+2/+1) at 0.50 eV; (+1/0) at 0.89 eV. Not all of that study's levels are settled.", "At a charge of 0, it has 6 Al at 2.19 Å, where N had 6 Al at 2.02 Å. At a charge of −1, with one unpaired electron and 36% of the atoms' spin on two Al, it has 6 Al at 2.18 Å, where N had 6 Al at 2.02 Å. At a charge of +1, with one unpaired electron and 33% of the atoms' spin on one P, it has 6 Al at 2.21 Å, where N had 6 Al at 2.02 Å. At a charge of +3, with three unpaired electrons, it has 6 Al at 2.24 Å, where N had 6 Al at 2.02 Å.", "At a charge of +4, HSE06 leaves a force of 0.7 eV/Å, net of any in the perfect cell, on an atom of a localised state that misses being stable by 0.27 eV, so that state might gain up to some tenths of an eV by relaxing.", "That near the valence-band top, and at so high a charge, (+3/+1) may not lie in the gap at all, given the error of the correction for the cell's size.", "HSE06 often makes so wide a gap too narrow, by a few tenths of an eV or, in the widest, by over 2 eV, so levels may lie further from one edge or both than is given, and one just inside the true gap may be missed.", "The remaining notes are on the crystal's structure and ground state.", "The crystal lies 169 meV per atom above another structure of this formula, a measured one (COD 9008860) in space group P6_3mc."]}, "run_times": {"this_property": ["Our DFT code, r²SCAN single point (2 atoms, 8×8×8 k-mesh): 4 s on 4 vCPUs (Intel Xeon).", "Our DFT code, HSE06 single point with band energies (2 atoms, 7×7×7 k-mesh, bands at 1 k-point): 4 s on 16 vCPUs (AMD EPYC).", "Our DFT code, r²SCAN single point with band energies (2 atoms, 10×10×10 k-mesh, bands at 4 k-points): 2 s on 4 vCPUs (AMD EPYC).", "Our DFT code, r²SCAN DFPT Γ-point phonons, permittivity and Born charges with their ground state (2 atoms, 8×8×8 k-mesh, further k-points of its own for the field's response): 5 s on 4 vCPUs (AMD EPYC).", "pydefect, finite-size charge corrections, 51 runs: 2 to 5 s each on 4 vCPUs, summing to 2.3 min.", "Its runs, timed or not, include those on the perfect crystal, and the semilocal search for the defect's structures."]}}